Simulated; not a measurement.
{"material": "amorphous SiO₂/largely crystalline HfO₂ with an oxide layer of 50% B and 50% Ca, at 10.9×10¹⁴ cations/cm²", "family": "thinner and thicker dipole layers between amorphous silica and largely crystalline hafnia", "design": {"dopant": "B", "codopant": "Ca", "share": 50, "cations": 12}, "added_cations_1e14_per_cm2": {"B": 5.44, "Ca": 5.44}, "method": "Learned potentials made this structure. NEP89 quenched the two films, and PET-MAD relaxed them, and then, with every mass set to 25 u, melted the middle of the stack at 5000 K, held it at 3200 K for 4.5 ps, cooled it to 1400 K in 9 ps and then to 100 K, and relaxed it. r²SCAN at 500 eV (PAW, Γ point, dipole correction) then relaxed it for up to 12 steps, towards 0.12 eV/Å. Atoms tagged 0 stayed where the potentials put them, and those tagged 2 moved as one body. The undoped stacks' and crystalline oxides' values were calculated beforehand in the DFT code, with the same PAW files. A threshold shift is the vacuum step of a blank, which is the same stack with a layer of HfO₂, less this stack's. The blank's layer has as many cations as this one. What HSE06 adds to the blank is taken from a blank with eight. No cell was tested for whether bonds still join the silica to the hafnia.", "check_against_measurements": "At this dose the method failed its check. With La, Al and Y, mean shifts from the blank were 0.37 V off, where predicting no shift gives 0.29, though the three came out in the measured order. From the stack with no layer, which wasn't the check's zero, they were 0.20 V off. The measured values were interpolated or scaled from other doses, and the other elements and quantities are unchecked at this one. No measured shift was compared for B. No measured shift was compared for Ca.", "limits": "There is no silicon channel, gate metal or fixed charge, and the layer was put at the interface by hand. The potentials have no explicit long-range electrostatics. PET-MAD's energies favour large dipoles more than r²SCAN's do, so it probably exaggerates differences between layers. The slab's free faces can set its gap. The melt's height is fixed by an assumed volume for each oxide, which the added thickness mostly repeats.", "note": "This is one small glass. Its step scatters from glass to glass by 0.6 to 1.2 V, depending on the layer, so only the mean of many is a prediction. A state's shares are as the DFT code divides it among the atoms, and another division would give other shares.", "zero_of_the_shifts": "The blank only adds HfO₂ to HfO₂, which should shift nothing, yet its vacuum step lies 0.41 ± 0.05 V from that of the stack with no layer, for an unknown cause. So the zero of these shifts is unsure by about that much, and those from the blank were mostly more negative than the measured ones.", "threshold_shift_of_all_cells_V": {"mean": -0.853, "standard_error": 0.074, "cells": 128, "mean_from_the_stack_with_no_layer": -0.443}, "r2SCAN": {"vacuum_step_hafnia_less_silica_eV": -0.502, "slab_gap_eV": 4.369, "highest_filled_state_shares": {"O": 0.94, "Si": 0.0, "Hf": 0.05, "Ca": 0.0, "B": 0.0}, "lowest_empty_state_shares": {"O": 0.56, "Si": 0.1, "Hf": 0.08, "Ca": 0.24, "B": 0.03}, "threshold_shift_V": -0.95, "largest_force_left_eV_per_angstrom": 0.208, "dopants": {"B": {"effective_coordination_number": 2.96, "oxygen_bond_angstrom": 1.374, "share_of_its_oxygens_on_Si": 0.29, "share_of_its_oxygens_on_Hf": 0.59}, "Ca": {"effective_coordination_number": 4.64, "oxygen_bond_angstrom": 2.312, "share_of_its_oxygens_on_Si": 0.44, "share_of_its_oxygens_on_Hf": 0.52}}, "Si_O_Si_bridges": 42, "oxygens_on_one_Si": 12, "O_O_bonds": 0}, "structure_from_the_learned_potentials": {"cell_angstrom": [10.5, 10.5, 30.0], "elements": "O Si O Si O O Si Si O Si O Si O O O O Si O O O O Si Si O O O Si O O O O O Si O O O O Si O O O O Si O O Si Si Si O O O Si O O Si O O O O O O Si Si O O O O O Si Si Si Si O O O O O Hf O Hf O Hf O O O O Hf O O O Hf O O O Hf Hf O O O O O Hf O O O Hf O O O O O Hf Hf Hf Hf Hf Hf O O Hf O O O O Hf Hf O Hf O O Hf O Hf O O O O Hf Hf Hf O O O O O O Ca O O O Ca O B Ca O O B O O O B Ca Ca O B Ca O B O B O", "tags": "110001111000001110101000011001101010100010010100000011001001111111111100121211121111221212211211111221221222122112122122212212122222111122121211111111111111111111111111111", "positions_angstrom": [[8.486, 1.983, 11.975], [6.91, 2.408, 11.523], [5.775, 4.204, 5.739], [0.482, 7.724, 6.382], [7.397, 4.171, 7.749], [2.663, 3.573, 10.178], [5.702, 10.208, 11.112], [5.78, 9.064, 15.901], [8.956, 5.534, 12.355], [7.151, 4.893, 6.302], [1.87, 5.605, 8.618], [2.647, 4.184, 8.628], [4.549, 8.046, 6.64], [10.038, 4.964, 7.614], [6.869, 2.579, 9.865], [7.562, 5.256, 10.112], [6.566, 6.473, 9.886], [0.224, 9.252, 5.838], [7.587, 7.731, 9.978], [6.677, 8.81, 7.753], [5.972, 1.086, 11.894], [1.114, 0.074, 6.29], [10.056, 5.0, 5.982], [2.691, 8.866, 8.543], [0.391, 0.531, 7.659], [2.48, 5.635, 12.411], [2.808, 7.161, 12.412], [0.072, 7.45, 7.958], [1.223, 1.496, 5.509], [10.135, 6.116, 10.094], [2.513, 0.321, 13.297], [8.544, 4.627, 5.478], [2.912, 9.11, 10.144], [0.797, 4.043, 5.502], [10.435, 10.151, 12.979], [3.434, 2.932, 5.793], [6.853, 10.217, 9.976], [5.918, 7.465, 7.271], [4.088, 4.281, 7.892], [10.306, 6.548, 5.5], [5.918, 7.412, 16.181], [8.363, 1.619, 7.844], [0.286, 5.98, 8.638], [9.521, 3.698, 10.403], [2.669, 10.062, 6.344], [8.411, 6.301, 13.681], [9.507, 0.617, 8.466], [7.537, 9.067, 9.099], [5.611, 6.534, 8.563], [2.092, 7.518, 6.33], [8.942, 9.605, 8.571], [4.738, 3.371, 6.696], [6.311, 3.633, 12.354], [9.858, 1.104, 9.95], [7.131, 2.637, 8.233], [1.788, 3.089, 7.756], [8.245, 5.172, 14.891], [5.706, 2.26, 7.466], [6.842, 6.506, 6.334], [6.822, 6.696, 13.424], [4.282, 9.986, 10.407], [9.832, 2.256, 11.046], [5.703, 7.446, 12.534], [5.572, 6.517, 11.168], [4.276, 7.311, 13.231], [3.117, 7.686, 10.881], [6.119, 8.962, 12.118], [1.706, 9.836, 10.938], [1.436, 9.867, 12.591], [9.034, 5.169, 10.796], [1.808, 2.898, 6.118], [3.081, 8.616, 6.978], [0.46, 8.085, 18.696], [2.029, 8.999, 24.518], [5.448, 2.781, 20.717], [5.529, 8.997, 24.514], [5.575, 7.943, 20.662], [0.304, 6.95, 20.291], [0.422, 5.467, 18.879], [3.78, 2.6, 24.08], [2.035, 2.719, 20.724], [3.714, 1.541, 20.401], [8.728, 8.151, 20.314], [5.441, 5.436, 20.796], [3.782, 4.069, 22.689], [7.281, 4.068, 22.698], [5.425, 4.134, 19.11], [2.038, 6.556, 24.463], [2.063, 8.013, 20.628], [0.279, 4.072, 22.702], [7.279, 2.595, 24.085], [4.629, 2.665, 15.059], [5.443, 0.222, 20.807], [9.029, 6.555, 24.47], [3.757, 6.863, 20.406], [0.325, 1.473, 20.252], [0.611, 0.335, 18.728], [7.465, 10.059, 19.462], [2.038, 5.473, 20.873], [2.033, 3.748, 24.51], [7.283, 1.343, 22.499], [5.431, 9.359, 19.205], [3.788, 6.597, 22.504], [0.272, 1.346, 22.504], [6.621, 7.245, 18.423], [5.532, 5.186, 22.986], [0.277, 9.318, 22.704], [7.282, 6.596, 22.508], [2.095, 8.973, 16.647], [3.778, 9.317, 22.698], [9.027, 3.746, 24.518], [9.289, 4.218, 18.988], [2.044, 4.15, 19.314], [3.781, 7.848, 24.091], [1.921, 9.386, 18.978], [0.279, 7.851, 24.098], [9.029, 5.187, 22.994], [3.81, 0.192, 18.859], [5.531, 1.303, 24.45], [7.28, 7.848, 24.094], [3.778, 1.342, 22.498], [9.247, 10.465, 20.852], [7.282, 9.315, 22.7], [5.531, 6.553, 24.464], [2.921, 2.014, 14.36], [0.278, 2.599, 24.088], [3.69, 2.93, 18.718], [5.53, 10.431, 22.981], [0.281, 6.598, 22.512], [9.027, 8.998, 24.522], [2.028, 10.434, 22.987], [5.527, 3.745, 24.511], [7.222, 6.591, 20.352], [2.055, 0.173, 20.832], [8.977, 4.279, 16.968], [9.127, 5.582, 20.762], [2.028, 1.307, 24.455], [9.028, 10.435, 22.988], [7.076, 1.603, 20.245], [2.032, 5.188, 22.988], [1.709, 3.443, 15.061], [9.026, 1.304, 24.461], [8.876, 2.547, 20.18], [0.029, 5.16, 15.319], [7.342, 4.852, 19.235], [5.779, 5.306, 17.141], [0.728, 7.582, 15.19], [0.86, 2.434, 11.577], [3.808, 8.149, 18.752], [6.767, 9.591, 14.811], [4.756, 1.487, 17.106], [3.029, 2.81, 12.377], [3.033, 9.756, 16.019], [6.064, 4.326, 14.948], [4.15, 9.048, 15.541], [2.978, 0.616, 15.921], [9.287, 4.804, 15.793], [0.436, 2.988, 18.809], [1.788, 8.251, 13.113], [2.222, 5.766, 15.621], [6.209, 6.609, 17.291], [8.375, 9.672, 13.388], [4.28, 4.514, 11.682], [9.225, 7.59, 14.089], [1.398, 4.73, 15.349], [3.575, 6.934, 16.858], [5.85, 9.903, 17.279], [2.132, 2.915, 11.38], [6.44, 2.36, 18.472], [8.514, 9.506, 20.164], [3.662, 5.476, 18.849]]}, "structure_after_r2SCAN": {"cell_angstrom": [10.5, 10.5, 30.0], "elements": "O Si O Si O O Si Si O Si O Si O O O O Si O O O O Si Si O O O Si O O O O O Si O O O O Si O O O O Si O O Si Si Si O O O Si O O Si O O O O O O Si Si O O O O O Si Si Si Si O O O O O Hf O Hf O Hf O O O O Hf O O O Hf O O O Hf Hf O O O O O Hf O O O Hf O O O O O Hf Hf Hf Hf Hf Hf O O Hf O O O O Hf Hf O Hf O O Hf O Hf O O O O Hf Hf Hf O O O O O O Ca O O O Ca O B Ca O O B O O O B Ca Ca O B Ca O B O B O", "tags": "110001111000001110101000011001101010100010010100000011001001111111111100121211121111221212211211111221221222122112122122212212122222111122121211111111111111111111111111111", "positions_angstrom": [[8.49, 1.987, 11.96], [6.926, 2.413, 11.512], [5.775, 4.204, 5.739], [0.482, 7.724, 6.382], [7.397, 4.171, 7.749], [2.665, 3.585, 10.163], [5.615, 10.287, 11.013], [5.763, 8.991, 15.577], [9.016, 5.589, 12.338], [7.151, 4.893, 6.302], [1.87, 5.605, 8.618], [2.647, 4.184, 8.628], [4.549, 8.046, 6.64], [10.038, 4.964, 7.614], [6.88, 2.609, 9.858], [7.58, 5.259, 10.115], [6.562, 6.454, 9.885], [0.224, 9.252, 5.838], [7.559, 7.737, 9.99], [6.677, 8.81, 7.753], [5.934, 1.129, 11.828], [1.114, 0.074, 6.29], [10.056, 5.0, 5.982], [2.691, 8.866, 8.543], [0.391, 0.531, 7.659], [2.396, 5.67, 12.281], [2.762, 7.186, 12.361], [0.072, 7.45, 7.958], [1.223, 1.496, 5.509], [10.134, 6.131, 10.083], [2.478, 0.299, 13.099], [8.544, 4.627, 5.478], [2.912, 9.173, 10.114], [0.797, 4.043, 5.502], [10.37, 10.21, 12.788], [3.434, 2.932, 5.793], [6.836, 10.232, 9.945], [5.918, 7.465, 7.271], [4.088, 4.281, 7.892], [10.306, 6.548, 5.5], [5.946, 7.341, 15.805], [8.363, 1.619, 7.844], [0.286, 5.98, 8.638], [9.528, 3.703, 10.398], [2.669, 10.062, 6.344], [8.406, 6.369, 13.619], [9.507, 0.617, 8.466], [7.537, 9.067, 9.099], [5.611, 6.534, 8.563], [2.092, 7.518, 6.33], [8.942, 9.605, 8.571], [4.738, 3.371, 6.696], [6.378, 3.61, 12.42], [9.86, 1.117, 9.936], [7.131, 2.637, 8.233], [1.788, 3.089, 7.756], [8.092, 5.199, 14.741], [5.706, 2.26, 7.466], [6.842, 6.506, 6.334], [6.963, 6.984, 13.175], [4.206, 10.173, 10.257], [9.84, 2.258, 11.043], [5.636, 7.47, 12.431], [5.537, 6.454, 11.132], [4.263, 7.163, 13.2], [3.237, 7.8, 10.9], [5.847, 8.993, 11.972], [1.627, 9.803, 10.826], [1.368, 9.828, 12.475], [9.052, 5.173, 10.792], [1.808, 2.898, 6.118], [3.081, 8.616, 6.978], [0.419, 7.785, 18.178], [1.955, 8.784, 24.101], [5.381, 2.568, 20.299], [5.456, 8.782, 24.097], [5.511, 7.702, 20.3], [0.213, 6.693, 19.858], [0.263, 5.205, 18.425], [3.706, 2.385, 23.664], [1.948, 2.509, 20.285], [3.627, 1.327, 20.006], [8.721, 7.919, 19.896], [5.364, 5.217, 20.378], [3.708, 3.854, 22.273], [7.208, 3.853, 22.282], [5.341, 3.936, 18.717], [1.964, 6.342, 24.046], [1.954, 7.786, 20.19], [0.205, 3.857, 22.285], [7.205, 2.38, 23.668], [4.539, 2.52, 14.903], [5.371, 0.017, 20.403], [8.955, 6.34, 24.053], [3.675, 6.615, 19.991], [0.249, 1.231, 19.841], [0.516, 0.052, 18.337], [7.4, 9.817, 19.111], [1.924, 5.251, 20.416], [1.959, 3.533, 24.093], [7.21, 1.128, 22.082], [5.376, 9.111, 18.856], [3.714, 6.383, 22.087], [0.198, 1.131, 22.087], [6.615, 7.097, 18.049], [5.458, 4.972, 22.57], [0.203, 9.103, 22.288], [7.208, 6.381, 22.091], [2.119, 8.784, 16.392], [3.704, 9.103, 22.281], [8.954, 3.532, 24.101], [9.164, 3.933, 18.605], [1.947, 3.91, 18.858], [3.707, 7.634, 23.674], [1.882, 9.163, 18.592], [0.205, 7.636, 23.681], [8.956, 4.973, 22.577], [3.723, -0.068, 18.498], [5.457, 1.089, 24.033], [7.206, 7.633, 23.678], [3.704, 1.128, 22.082], [9.208, 10.236, 20.443], [7.208, 9.1, 22.283], [5.457, 6.339, 24.047], [2.806, 1.922, 14.224], [0.204, 2.385, 23.671], [3.623, 2.69, 18.325], [5.457, 10.216, 22.564], [0.208, 6.384, 22.096], [8.954, 8.784, 24.105], [1.954, 10.22, 22.57], [5.453, 3.531, 24.094], [7.161, 6.378, 19.957], [1.979, -0.036, 20.422], [8.689, 3.839, 16.562], [9.056, 5.337, 20.354], [1.954, 1.093, 24.038], [8.954, 10.22, 22.571], [6.989, 1.379, 19.851], [1.959, 4.973, 22.571], [1.545, 3.296, 14.946], [8.952, 1.09, 24.044], [8.793, 2.316, 19.814], [-0.152, 4.977, 15.209], [7.255, 4.661, 18.827], [5.742, 5.207, 16.738], [0.401, 7.371, 15.837], [0.869, 2.455, 11.551], [3.782, 7.887, 18.362], [6.707, 9.647, 14.525], [4.677, 1.24, 16.816], [3.033, 2.818, 12.335], [2.984, 9.616, 15.734], [6.388, 3.675, 14.996], [4.138, 9.006, 15.231], [2.83, 0.466, 15.708], [9.094, 4.607, 15.552], [0.332, 2.73, 18.388], [1.747, 8.268, 13.022], [2.005, 5.588, 15.639], [6.206, 6.495, 16.894], [8.42, 9.505, 13.253], [4.292, 4.555, 11.933], [9.261, 7.559, 14.224], [1.215, 4.569, 15.259], [3.653, 6.722, 16.386], [5.848, 9.746, 16.991], [2.136, 2.938, 11.336], [6.403, 2.176, 18.05], [8.475, 9.275, 19.768], [3.598, 5.227, 18.445]]}, "run_times": ["melt and quench of 2 cells with the learned potential PET-MAD, 64 runs (171 atoms): 2,069 to 6,524 s each on 4 vCPUs (AMD EPYC, Intel Xeon).", "r²SCAN relaxation, 128 runs (171 atoms): 123 to 849 s each on 16 vCPUs (AMD EPYC, Intel Xeon).", "HSE06 single point, 4 runs (171 atoms): 473 to 707 s each on 16 vCPUs (AMD EPYC)."]}